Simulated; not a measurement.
{"formula": "MnSnO4", "space_group": "Cmmm", "property": "electronic permittivity and Born charges", "method": {"name": "HSE06 perturbation theory, with the ions held, on the structure from r²SCAN+U (U = 1.7 eV on Mn), in its magnetic order and averaged over that order's domains", "program": "dft", "known_error": "In our tests of HSE06 on 15 magnetic insulators, beside four in which it gave no value or didn't finish, the electronic permittivity was typically 6% from the measured one, and no crystal's mean error was much over 10%, except in two compounds of Eu, whose values were 20 and 51% too high."}, "notes": ["The indices and the reflectance, at normal incidence, hold well below the gap and above the vibrations, and the polarisability is by Clausius and Mossotti's relation. A single permittivity is a mean over directions, and the single index and the reflectance follow from the mean electronic permittivity. The principal indices are listed lowest first, and the birefringence is their spread.", "Tensors have x along a and y in the plane of a and b, and a Born tensor is that of the atom at its site's listed position, with a row for each direction of the field. An element's sites are numbered in the structure's order.", "The structure's stability wasn't tested in HSE06.", "The values leave out spin–orbit coupling.", "The remaining notes are on the crystal's structure and ground state.", "In our tests on oxides, the gap in r²SCAN with a U missed measured ones by 0.5 eV on average, and was about as often too wide as too narrow.", "r²SCAN+U can choose the wrong magnetic order, or give one to a crystal that really has none."], "caution": "Some of these results are doubtful; see the notes after them.", "values": {"electronic_permittivity": 5.83, "refractive_index": 2.42, "principal_refractive_indices": [2.2, 2.365, 2.658], "birefringence": 0.457, "reflectance_below_the_gap": 0.172, "electronic_polarisability_Å3_per_formula_unit": 9.45, "electronic_permittivity_tensor": [[5.59, 0, 0], [0, 4.84, 0], [0, 0, 7.06]], "born_charges_e": [{"site": "Mn", "mean": 4.67, "tensor": [[5.15, 0, 0], [0, 2.26, 0], [0, 0, 6.58]]}, {"site": "Sn", "mean": 4.86, "tensor": [[4.9, 0, 0], [0, 5.5, 0], [0, 0, 4.18]]}, {"site": "O1", "mean": -2.42, "tensor": [[-4.03, 0, 0], [0, -1.25, 0], [0, 0, -1.99]]}, {"site": "O2", "mean": -2.34, "tensor": [[-0.99, 0, 0], [0, -2.63, 0], [0, 0, -3.39]]}]}, "structure": {"cell": {"a": 6.43, "b": 6.527, "c": 3.059}, "sites": [["Mn", "2a", 0, 0, 0], ["Sn", "2c", 0.5, 0, 0.5], ["O", "4g", 0.2937, 0, 0], ["O", "4j", 0, 0.1817, 0.5]], "relaxed_in": "r²SCAN+U (U = 1.7 eV on Mn)", "starting_structure": "a calculated one, made by putting other elements into a structure from the Materials Project or the Crystallography Open Database and relaxing it with the learned potential PET-OMat"}, "ground_state": {"method": "r²SCAN+U", "program": "dft", "energy_above_hull_meV_per_atom": 57, "magnetic_order": "antiferromagnetic"}, "notes_on_the_results": {"notes": ["Those differ slightly, which adds to the error of any difference between the runs, and can by itself fail a check.", "The field's first k-mesh was too coarse, so HSE06's response is from a finer one.", "Where the gap without exact exchange is narrow or closed, as it is here, HSE06's electronic permittivity can be far off.", "The remaining notes are on the crystal's structure and ground state.", "The crystal lies 57 meV per atom above another structure of this formula, one from our own calculations in space group Pbcn."]}, "run_times": {"this_property": ["HSE06 single point (12 atoms, 32 k-points, spin-polarised): 21 s on 16 vCPUs (Intel Xeon).", "HSE06 DFPT permittivity and Born charges with their ground state (12 atoms, 32 k-points, spin-polarised): 12 min on 16 vCPUs (Intel Xeon).", "PBEsol+U single point, 2 runs (12 atoms, spin-polarised): 7 s (72 k-points) and 41 s (288 k-points) on 4 vCPUs.", "PBEsol+U single point with band energies (12 atoms, 288 k-points, bands at 271 k-points, spin-polarised): 12 s on 16 vCPUs (Intel Xeon).", "PBEsol+U single point with band energies (12 atoms, 288 k-points, bands at 10 k-points, spin-polarised): 39 s on 4 vCPUs (Intel Xeon).", "HSE06 DFPT permittivity and Born charges with their ground state (12 atoms, 150 k-points, further k-points of its own for the field's response, spin-polarised): 12 min on 32 vCPUs (Intel Xeon).", "Together these used 9.6 vCPU-hours."]}}